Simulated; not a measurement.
{"formula": "YInSe2", "space_group": "R3m", "property": "Pockels effect", "method": {"name": "r²SCAN perturbation theory for χ⁽²⁾, the Raman tensors and the Born charges, and r²SCAN+rVV10 finite displacements for the vibrations at Γ, in a clamped cell at 0 K and at low optical frequency", "program": "The DFT code, with our own scripts for combining those by Veithen, Gonze and Ghosez's formula", "known_error": "In our tests on three crystals whose gaps in r²SCAN are under 1.5 eV, CdSe's r was 0.9 times the measured one, GaAs's 1.4 times, and CuCl's had the wrong sign."}, "notes": ["r is in Voigt's notation, with x along a and z along c. Symmetry gives the entries that aren't listed, and all change sign in the inverted crystal.", "Each largest value is over all polarisations of the light and directions of the field. The field's sense, which isn't given, is the one that makes r positive, and its parts' signs follow that.", "A field E changes the refractive index n by −n³rE/2."], "caution": "The crystal's structure or ground state is in some doubt; see the notes after the results.", "values": {"largest_r_pm_per_V": 9.12, "largest_n3r_pm_per_V": 220, "largest_n3r_over_the_permittivity_along_the_field_pm_per_V": 9.1, "of_the_largest_r": {"light_polarised": "at θ = 79° from z and φ = −30° from x", "field": "at θ = 80° from z and φ = 150° from x", "electrons_part_pm_per_V": 1.46, "ions_part_pm_per_V": 7.66, "clamped_permittivity_along_the_field": 24.8, "vibrations_that_give_most": [{"frequency_cm-1": 43, "part_pm_per_V": 5.31, "kinetic_energy": "68% on In, 18% on Se and 14% on Y"}, {"frequency_cm-1": 149, "part_pm_per_V": 2.02, "kinetic_energy": "61% on Y and 39% on Se"}]}, "r_pm_per_V": {"r22": -8.7, "r33": 6.52, "r51": -1.61, "r13": 1.37}, "electrons_parts_pm_per_V": {"r22": -1.45, "r33": 0.74, "r51": -0.47, "r13": -0.57}, "ions_parts_pm_per_V": {"r22": -7.25, "r33": 5.78, "r51": -1.14, "r13": 1.94}, "refractive_indices_for_light_polarised": {"across c": 2.877, "along c": 3.15}}, "structure": {"cell": {"a": 4.089, "c": 23.401}, "sites": [["Y", "3a", 0, 0, 0], ["In", "3a", 0, 0, 0.1694], ["Se", "3a", 0, 0, 0.4019], ["Se", "3a", 0, 0, 0.5967]], "relaxed_in": "r²SCAN+rVV10", "starting_structure": "a calculated one from the Alexandria database"}, "ground_state": {"method": "r²SCAN+rVV10", "program": "dft", "energy_above_hull_meV_per_atom": 54, "magnetic_order": "none"}, "notes_on_the_results": {"notes": ["The electrons' response keeps r²SCAN's own gap, which is about 0.7 eV on its k-mesh, though a mesh can miss the band edges. The cell is clamped, as above its acoustic resonances, so the part that a piezoelectric strain adds is left out.", "The product n³r is largest for about the same light and field as r.", "The ratio of n³r to the clamped permittivity along the field is largest for about the same light and field as r.", "The remaining notes are on the crystal's structure and ground state.", "Another structure of this formula, one built by analogy with a form of TlYSe₂, in space group R-3m, lies 20 meV per atom below the crystal.", "At its size, the gap in r²SCAN+rVV10 is typically 20 to 40% too narrow, by our tests, and can be under half the real one."]}, "run_times": {"this_property": ["r²SCAN DFPT Raman tensors and χ⁽²⁾ with their ground state (4 atoms, 6×6×6 k-mesh, 10×10×10 k-mesh for the density and further k-points of its own for the field's response): 85 s on 16 vCPUs (Intel Xeon).", "r²SCAN+rVV10 finite-difference Γ-point phonons with their ground state (4 atoms, 196 k-points): 19 s on 16 vCPUs (Intel Xeon).", "r²SCAN DFPT permittivity and Born charges with their ground state (4 atoms, 196 k-points, further k-points of its own for the field's response): 78 s on 4 vCPUs (Intel Xeon).", "Together these used 33 vCPU-minutes."]}}